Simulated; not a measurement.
{"formula": "SiP", "space_group": "C2/m", "property": "effective masses", "method": {"name": "r²SCAN+rVV10 without spin–orbit coupling or phonons, as the bare bands' conductivity masses, averaged over each edge's carriers at 300 K", "program": "The DFT code and BoltzTraP2 26.3.1", "known_error": "In our tests against HSE06 with spin–orbit coupling, r²SCAN's mean masses were 8% off for the electrons of 12 semiconductors and 13% off for the holes of nine, which were mostly too light."}, "notes": ["A carrier's mass is the harmonic mean over directions.", "The distance to the next band is the least at one k-point, among the states within 0.1 eV of the edge.", "Coordinates of k are in the reciprocal axes of the conventional cell.", "The remaining notes are on the crystal's structure and ground state.", "The gap in r²SCAN+rVV10 is typically 20 to 30% too narrow, by our tests."], "values": {"electron_mass_mₑ": 0.5, "electron_masses_by_direction_mₑ": {"at 17° from the normal to the ab plane": 0.33, "along b": 0.44, "at 17° from a": 1.5}, "electron_mass_within_layers_mₑ": 0.39, "electron_density_of_states_mass_mₑ": 1.3, "effective_density_of_conduction_states_at_300_K_per_cm3": 3.8e+19, "conduction_bottom_at": "near k = (0.18, 0.36, 0.47)", "distance_to_the_next_conduction_band_eV": 0.03, "hole_mass_mₑ": 0.76, "hole_masses_by_direction_mₑ": {"along a": 0.33, "along b": 1.1, "normal to the ab plane": 22}, "hole_mass_within_layers_mₑ": 1.2, "hole_density_of_states_mass_mₑ": 2.3, "effective_density_of_valence_states_at_300_K_per_cm3": 8.5e+19, "valence_top_at": "near k = (1, 0.07, 0)", "distance_to_the_next_valence_band_eV": 0.45}, "structure": {"cell": {"a": 15.845, "b": 3.523, "c": 9.346, "beta": 107.67}, "sites": [["Si", "4i", 0.0686, 0, 0.0941], ["Si", "4i", 0.2597, 0, 0.7059], ["Si", "4i", 0.3676, 0, 0.5818], ["P", "4i", 0.0427, 0, 0.3226], ["P", "4i", 0.3342, 0, 0.3289], ["P", "4i", 0.3501, 0, 0.9458]], "relaxed_in": "r²SCAN+rVV10", "starting_structure": "a calculated one from the Alexandria database"}, "ground_state": {"method": "r²SCAN+rVV10", "program": "dft", "energy_above_hull_meV_per_atom": 0, "magnetic_order": "none"}, "run_times": {"this_property": ["r²SCAN+rVV10 single point with band energies, 6 runs (12 atoms, 60 k-points): from 4 s (bands at 64 k-points) to 12 s (bands at 320 k-points) on 16 vCPUs (AMD EPYC), summing to 51 s.", "r²SCAN+rVV10 single point with band energies (12 atoms, 60 k-points, bands at 2 k-points): 10 s on 4 vCPUs (AMD EPYC).", "BoltzTraP2, band interpolation and Boltzmann transport (12 atoms, 5 bands, 673 irreducible k-points): 30 s on 4 vCPUs (AMD EPYC).", "Together these used 16 vCPU-minutes."]}}